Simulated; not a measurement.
{"formula": "Cs2Ag2NpTe4", "space_group": "C2/m", "property": "electric field gradients and quadrupole couplings", "method": {"name": "r²SCAN+rVV10", "program": "dft", "known_error": "In our tests on 74 crystals, none a known magnet or with a U, 83 quadrupole couplings lay typically 10% from the measured ones, but small ones can be far off, and in four salts with nearly degenerate d orbitals Fe's Mössbauer splittings were mostly 1.6 to 3 times too large."}, "notes": ["The gradients are for atoms at rest. Vzz is the tensor's principal value of largest size. A coupling is the size of eQVzz/h, for the isotope's tabulated quadrupole moment Q (Stone, IAEA, INDC(NDS)-0833, 2021). A site's number counts its element's sites in the structure's order.", "Spin–orbit coupling is left out, which can move the gradients at and beside Np and Te. In our tests it moved some heavy elements' by next to nothing, and Bi's in Bi₂Se₃ by over half.", "The gradients are those of the magnetic state, whose order, uneven filling of the orbitals or slight distortion can give a site a gradient or an asymmetry that the structure's symmetry forbids. Where it makes a site's atoms differ, the largest is given. An NQR line leaves out the hyperfine field of that order, which would split it.", "The remaining notes are on the crystal's structure and ground state.", "A partly filled 5f shell has several states in r²SCAN, and a calculation can end in one that is up to 0.1 eV per atom above the lowest, with another gap and another ranking of the magnetic orders.", "The ground state's moments on neptunium are the spins alone, without the orbital moments that spin–orbit coupling brings. The real moments on neptunium, and their order, may be quite different, or they may vanish.", "r²SCAN+rVV10 can choose the wrong magnetic order, or give one to a crystal that really has none."], "caution": "Some of these results are doubtful; see the notes after them.", "structure": {"cell": {"a": 16.447, "b": 4.526, "c": 8.935, "beta": 108.75}, "sites": [["Cs", "4i", 0.1341, 0, 0.5678], ["Ag", "4i", 0.3165, 0, 0.0158], ["Np", "2a", 0, 0, 0], ["Te", "4i", 0.1921, 0, 0.1813], ["Te", "4i", 0.4852, 0, 0.2277]], "relaxed_in": "r²SCAN+rVV10", "starting_structure": "a calculated one from the Alexandria database"}, "values": {"sites": {"Cs": {"Vzz_1e21_V_per_m2": -4.84, "asymmetry": 0.09, "Vzz_axis": "at 56° to its shortest bond (to Te)", "isotope": "133Cs", "quadrupole_coupling_size_MHz": 0.401, "highest_NQR_line_MHz": 0.086}, "Ag": {"Vzz_1e21_V_per_m2": -1.03, "asymmetry": 0.39}, "Np": {"Vzz_1e21_V_per_m2": null}, "Te1": {"Vzz_1e21_V_per_m2": -12.3, "asymmetry": 0.75}, "Te2": {"Vzz_1e21_V_per_m2": 11.1, "asymmetry": 0.38}}}, "ground_state": {"method": "r²SCAN+rVV10", "program": "dft", "energy_above_hull_meV_per_atom": 0, "magnetic_order": "antiferromagnetic"}, "notes_on_the_results": {"notes": ["In 10²¹ V/m², Vzz comes out as −8.06 (asymmetry 0.87) at Np. That isn't given as a value, since the f shell may be partly filled, and this calculation can't be relied on for which of its orbitals are filled.", "Where the asymmetry is near 1, Vzz's sign and axis say little.", "The remaining notes are on the crystal's structure and ground state.", "The ground state's band edges weren't searched for again with spin–orbit coupling, so its gap with that may be too wide.", "In r²SCAN+rVV10, a gap as narrow as this crystal's is often half the real one, or less."]}, "run_times": {"this_property": ["r²SCAN+rVV10 single point with electric field gradients (18 atoms, 64 k-points, spin-polarised): 15 min on 32 vCPUs (Intel Xeon)."]}}